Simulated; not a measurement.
{"formula": "UGe3", "space_group": "Pm-3m", "property": "relaxed structure and formation energy", "method": {"name": "r²SCAN", "program": "dft", "known_error": "On compounds of Pa to Cm in our tests, with or without rVV10, it missed over 50 measured formation enthalpies by 0.07 to 0.08 eV per atom and 147 volumes by 2.2% on average."}, "notes": ["A learned potential took the relaxation's first steps, and DFT finished it. No distortion of lower symmetry was looked for, except any that an order of spins or orbitals brings, so the crystal may be unstable against one.", "The values with spin–orbit coupling rest on a further run, with no atom moved and the spins started along c. All the others leave it out. With Pa to Cm we haven't tested the coupling's effect on the formation energy, which can differ much between functionals.", "The hull is built from a list of measured and predicted phases of these elements, in the same method. Most of those were relaxed by a learned potential and then loosely by DFT, which in a few left the potential's cell as it was.", "In our tests the cohesive energies of Th to Cm missed by up to 1 eV per atom.", "The states at the Fermi level are averaged over about 0.1 eV.", "The formation energy is relative to α-U and diamond Ge.", "Our list of phases has no other structure of this formula, so none was compared.", "A partly filled 5f shell has several states in r²SCAN, and a calculation can end in one that is up to 0.1 eV per atom above the lowest, with another gap and another ranking of the magnetic orders. In our tests, r²SCAN's volumes for metals with moments on uranium ran from 4% too small to 7% too large.", "The moments on uranium are the spins alone, without the orbital moment, which opposes the spin and is usually as large or larger. The real moments on uranium, and their order, may be quite different, and in many such metals they vanish.", "Uranium has no stable isotope, so this crystal is radioactive.", "DFT can miss strong correlation in the 5f bands of uranium, so the real states at the Fermi level may be quite different.", "r²SCAN can give a metal moments that are too large, or that the real one lacks, and can choose the wrong order."], "caution": "Some of these results are doubtful; see the notes after them.", "structure": {"cell": {"a": 4.234}, "sites": [["U", "1a", 0, 0, 0], ["Ge", "3c", 0, 0.5, 0.5]], "relaxed_in": "r²SCAN", "before_relaxation": {"source": "a measured one from the Crystallography Open Database", "space_group": "Pm-3m", "cell": {"a": 4.206}, "sites": [["U", "1a", 0, 0, 0], ["Ge", "3c", 0, 0.5, 0.5]]}}, "values": {"formation_energy_eV_per_atom": -0.318, "energy_above_hull_meV_per_atom": 0, "cohesive_energy_eV_per_atom": 4.59, "band_gap_eV": 0.0, "states_at_fermi_level_per_eV_per_atom": 0.76, "unenhanced_sommerfeld_coefficient_mJ_per_K2_per_mol_of_atoms": 1.79, "density_g_per_cm3": 9.98, "volume_Å3_per_atom": 18.97, "magnetic_order": "antiferromagnetic", "kind_of_order_is_decided_in_this_method": true, "net_moment_μB_per_formula_unit": 0.0, "formation_energy_with_spin_orbit_eV_per_atom": -0.332, "band_gap_with_spin_orbit_eV": 0.0, "states_at_fermi_level_with_spin_orbit_per_eV_per_atom": 0.69, "dimensions_of_bonding": 3, "is_polar": false, "nearest_neighbours_Å": {"U–Ge": 2.99}, "neighbours": {"U": "12 Ge at 2.99 Å [cuboctahedron]", "Ge": "4 U at 2.99 Å and 8 Ge at 2.99 Å [cuboctahedron]"}, "lowest_mixture_of_other_formulas": [{"formula": "UGe2", "space_group": "Cmmm", "share_of_atoms": 0.75, "formation_energy_eV_per_atom": -0.398, "structure_is_from": "the Materials Project"}, {"formula": "Ge", "share_of_atoms": 0.25}], "energy_above_that_mixture_meV_per_atom": -20}, "measured": ["Measured at an unlisted temperature: a = 4.206 Å (Journal of the Institute of Metals 82, 171, 1954; COD 1538061). The relaxed volume is 2.0% larger.", "Measurements find no magnetic order (quoted by Alex et al., arXiv:2601.03902, 2026).", "The measured Sommerfeld coefficient is 20.4 mJ/K² per mole of formula units (quoted by Alex et al., arXiv:2601.03902, 2026).", "Measured: Sommerfeld coefficient 5.1 mJ/(K²·mol of atoms).", "Measured: Sommerfeld coefficient 5.1 mJ/(K² mol of atoms).", "Measured: density 10.245 g/cm³ (Cu3Au type, X-ray).", "Measured: formation enthalpy -25.5 kcal/mol (298 K).", "Measured: formation enthalpy -25.5 kcal/mol, or -0.276 eV/atom (298 K).", "Measured: volume 18.60 Å³/atom (diffraction)."], "notes_on_the_results": {"notes": ["The relaxed crystal is itself among the listed phases, one from the Materials Project, and the Materials Project or the COD lists a sample in its space group.", "In its magnetic order, a distortion strains the crystal by up to 0.3%, which is averaged out in the structure that is given."]}, "run_times": {"relaxation_and_ground_state": ["r²SCAN single point, 10 runs: from 4 s (4 atoms, 128 k-points, spin-polarised) to 96 s (8 atoms, 432 k-points, spin-polarised, light settings) on 4 vCPUs, summing to 6.5 min.", "r²SCAN relaxation, 2 runs (spin-polarised, 5 steps): 36 s (4 atoms, 500 k-points) and 93 s (8 atoms, 294 k-points) on 4 vCPUs (Intel Xeon 6975P-C).", "r²SCAN relaxation (4 atoms, 2,916 k-points, spin-polarised, 4 steps): 27 s on 16 vCPUs (Intel Xeon).", "r²SCAN single point with band energies (8 atoms, 576 k-points, bands at 158 k-points, spin-polarised): 1.7 min on 4 vCPUs (Intel Xeon Platinum 8488C).", "r²SCAN single point with density of states (8 atoms, 128 k-points, 1,024-point k-mesh for the density of states, spin-polarised): 18 s on 4 vCPUs (AMD EPYC 9R45).", "r²SCAN+SOC single point with density of states (8 atoms, 128 k-points, 1,024-point k-mesh for the density of states): 2.8 min on 4 vCPUs (AMD EPYC 9R05).", "Together these used 61 vCPU-minutes."]}}